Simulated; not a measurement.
{"formula": "Sr2MgWO6", "space_group": "I4/m", "property": "point defect", "of": {"defect": "Li on Mg's site"}, "method": {"name": "r²SCAN supercell at one k-point, searched from several starting structures in PBEsol, corrected for its size, and set against HSE06's band edges", "program": "VASP 6.6.1, with our DFT code for the band edges and the permittivity, and pydefect 0.10.1 for the correction", "known_error": "Twenty-four acceptors' levels were 0.26 eV from measured ones on average, and mostly too deep; formation energies were 0.5 eV off for Schottky and Frenkel pairs, nearly all in halides, and a like calculation of neutral oxygen vacancies was 0.8 eV off."}, "notes": ["Charges from +3 to −1 were calculated, in a supercell of 60 atoms whose images lie 9.7 Å apart. There, at one mean-value k-point, away from Γ, VASP relaxed 16 defect structures with PBEsol, and then, with r²SCAN, the best at each charge that the defect held. A relaxation stops, often at its first step in the second functional, once it is predicted to gain under 4 meV more in the first or 8 meV in the second, and that gain is counted. One that runs out of steps may have up to 50 meV left. The size correction (after Kumagai and Oba) uses a static permittivity of 19 to 22 by axis.", "Its structure at a charge of +1 isn't described here, and may differ by bonds that are broken or made. Only the nearest neighbours are listed, so longer bonds may be left out. In such a compound of W, HSE06's gap may be too wide as well as too narrow, and the levels' depths err with it. The edges' error also passes into the formation energies of charged states, and of those with a shallow or localised carrier.", "The remaining notes are on the crystal's structure and ground state.", "In a wide-gap oxide of Ti, V, Nb, Ta, Mo or W, the gap in r²SCAN is typically 0 to 15% below the measured edge of absorption, by our tests."], "caution": "Some of these results are doubtful; see the notes after them.", "structure": {"cell": {"a": 5.57, "c": 7.971}, "sites": [["Sr", "4d", 0, 0.5, 0.25], ["Mg", "2a", 0, 0, 0], ["W", "2b", 0, 0, 0.5], ["O", "4e", 0, 0, 0.259], ["O", "8h", 0.2238, 0.2946, 0]], "relaxed_in": "r²SCAN", "starting_structure": "a calculated one from the Materials Project"}, "values": {"host_band_gap_eV": 4.46, "stable_charges": null, "transition_levels": [{"charges": "+2/+1", "above_valence_band_eV": null, "below_conduction_band_eV": null}, {"charges": "+1/-1", "above_valence_band_eV": null, "below_conduction_band_eV": null}], "formation_energy_with_fermi_level_at_valence_band_top_eV": {"+2": -0.45, "+1": null, "-1": 2.06}, "formation_energy_with_fermi_level_in_mid_gap_eV": -0.17, "growth_for_these_energies": {"favours_the_defect": "most", "chemical_potentials_from_elements_at_0_K_eV": {"Li": -2.58, "Mg": -5.33}, "in_equilibrium_with": ["O₂ gas at 1000 K and 1 bar", "solid Sr₃WO₆ from the Materials Project", "solid Sr₂WO₅ from our own calculations", "solid Li₄WO₅ (structure by analogy)"]}, "unpaired_electrons": {"+2": 1, "+1": 0, "-1": 0}}, "ground_state": {"method": "r²SCAN", "program": "our DFT code", "energy_above_hull_meV_per_atom": 0, "magnetic_order": "none"}, "notes_on_the_results": {"notes": ["Aligned by the mean electrostatic potential, HSE06's valence-band top lies 0.74 eV below r²SCAN's, and its conduction-band bottom 0.38 eV above r²SCAN's, whose gap is 3.34 eV with the supercell's settings. These values leave out spin–orbit coupling, which narrows the ground state's gap by 0.02 eV. Unless it is said below, a deep level stays put while those edges move, so its depth changes by that edge's shift.", "At a charge of −1, it has 6 O at 2.08 to 2.10 Å, where Mg had 6 O at 2.06 Å. At a charge of +2, with one unpaired electron and 80% of the atoms' spin on two O, it has 6 O at 1.87 to 2.17 Å, where Mg had 6 O at 2.06 Å, and lies 0.3 Å off the site, and one O atom has moved 1.5 Å off its site, and two O have formed a bond of 1.36 Å.", "The following capture's numbers are only for information, and aren't settled, since one of its two states is never stable. At a charge of 0 the defect can capture an electron from the conduction-band bottom, which frees 3.65 eV. The atoms then move, by 3.6 amu^½ Å in mass-weighted distance, and give 1.41 eV to phonons, so the emission peaks at 2.25 eV. Of that relaxation, 0.35 eV is the correction for the cell's size, mostly for the ions' polarisation beyond it. The motion and its forces are only those within the cell. By the forces that set off that motion, the phonons' mean energy is 51 meV, and so the Huang–Rhys factor is 27. That makes the band 0.63 eV wide at half its height in the cold, and 0.73 eV at 300 K. The two states' parabolas cross 0.89 eV up, which is the classical barrier to capture without light. Any error in HSE06's gap passes into these energies. This capture is at the level (0/−1), 0.80 eV above the valence-band top and 3.65 eV below the conduction-band bottom. That isn't among the levels above, since the state at a charge of 0 misses being stable by 0.03 eV where it comes nearest. In that state the hole traps itself. It is shared by two O, which close from 2.71 to 2.36 Å and hold 54% and 34% of its orbital.", "The closed shell at a charge of +1 came out unstable beside a stable open one, from whose structure it wasn't started. So a lower form or spin of it may have been missed, and its energy and levels aren't settled.", "These numbers aren't settled, and are only for information. The charges that came out stable are +2 and −1. With the Fermi level at the valence-band top, the formation energy came out at 0.73 eV at a charge of +1. Counted from the valence-band top, the runs put the level (+2/−1) at 0.84 eV.", "With the Fermi level at the valence-band top, the formation energy is 1.26 eV at a charge of 0. By these runs that charge is never stable.", "O₂ is taken as no richer than at 1000 K and 1 bar, and all else is at 0 K. With the Fermi level less than 0.22 eV above the valence-band top, or less than 2.39 eV below the conduction-band bottom, its energy is below zero, so it would form until it had pushed the Fermi level back."]}, "run_times": {"this_property": ["Our DFT code, HSE06 single point with band energies (10 atoms, 4×4×4 k-mesh, bands at 5 k-points): 20 s on 16 vCPUs (AMD EPYC).", "Our DFT code, r²SCAN single point with band energies (10 atoms, 6×6×6 k-mesh, bands at 4 k-points): 6 s on 4 vCPUs (AMD EPYC).", "Our DFT code, r²SCAN DFPT Γ-point phonons, permittivity and Born charges with their ground state (10 atoms, 4×4×4 k-mesh, further k-points of its own for the field's response): 9 s on 16 vCPUs (AMD EPYC).", "pydefect, finite-size charge corrections, 23 runs: 2 to 4 s each on 4 vCPUs, summing to 57 s.", "Its runs, timed or not, include those on the perfect crystal, and any on an element, but not those behind its hull of competing phases."]}}